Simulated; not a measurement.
{"subject": "A step of wet etching: the Si–H bond of SiH₂(SiH₃)–H, attacked in water by F⁻ with NH₄⁺, with 3 further water molecules", "context": "The cluster is a free molecule that stands for one site of silicon, with no lattice to hold it. The etchant is met in ammonium fluoride. Clusters and etchants are crossed systematically, so this needn't be a workable etch, and one step's rate isn't a film's etch rate.", "cluster_smiles": "[SiH3][SiH2:1][H:2]", "etchant_smiles": "[F-:3].[NH4+]", "numbered_atoms": "1 is the centre, 2 leaves it, and 3 or an atom like it attacks. Protons on N, O, S and halogens are free to move, so the names are of the starting forms.", "total_charge": 0, "method": {"search": "A learned potential (OrbMol-v2), with a correction for the solvent that we fitted to DFT, searched at random for the complexes, intermediates and saddles, with protons passing directly or by way of the other molecules. It kept only paths on which the named etchant breaks the named bond, though a water may bind the centre too, and which leave the cluster's other bonds whole. So an attack by another of the molecules, on another bond or on a capping group may be faster. Most of that search ran on a quicker network that we taught to copy the potential, which then refined the lowest. All structures are closed shells, so no path by way of radicals, or of the solid's own electrons and holes, was searched.", "structures_and_vibrations": "B3LYP-D4 in PySCF, in a C-PCM continuum of water with SMD's radii (but at least 2 Å for metals), then converged the lowest candidates, followed each saddle downhill to both its ends by relaxations in short steps, and gave the vibrations, by differences of its forces. Its basis is def2-SVP on H to F, and def2-TZVP on heavier atoms without the main groups' f functions, with diffuse functions on N, chalcogens and halogens. Every structure, vibration and energy here is from DFT or beyond. ", "energies": "Final energies are single points by PySCF, in the def2-TZVPD basis with density fitting, in SMD's continuum of water at 25 °C, with SMD18's radii for Br and I and at least 2 Å for each metal. Elements past Kr have def2's scalar-relativistic core potentials, and there is no other relativity, no spin–orbit coupling and no counterpoise correction. The second continuum is C-PCM, with 1.2 times the van der Waals radii (1.32 Å for H, and at least 2.4 Å for metals) and no surface tensions. The values in a vacuum are on the same structures. There most ions with two or more negative charges don't bind their last electrons, which only the basis holds in. CCSD(T) is a composite estimate of its basis limit in a vacuum, with ωB97M-V's solvation energy added: Hartree–Fock in quadruple zeta, MP2's correlation extrapolated from triple and quadruple zeta (both by PySCF), and Psi4's DLPNO-CCSD(T) less its local MP2 in triple zeta, with its normal cut-offs, but for a tight one on pairs and looser ones on triples. The bases are jun-cc-pV(n+d)Z for H, B to F and Al to Cl, cc-pwCVnZ for the d block, and aug-cc-pwCVnZ less its highest diffuse shell for the heavier p block, with core potentials from Cu on. The d block's outer cores and the heavier p block's d shells are correlated, and other cores are frozen. On 14 small reactions of ours, the local approximation was 0.014 eV (0.6% of their mean size) from canonical CCSD(T) on average, and at most 0.04 eV (3%), and bound every complex a little too weakly.", "charges_and_bond_orders": "Charges, Wiberg's bond orders (both in intrinsic atomic orbitals) and frontier levels are ωB97M-V's in SMD. Atoms are numbered by their lines in that point's own structure, and angles are in degrees.", "free_energies": "A free energy adds to each method's energy the zero-point and thermal terms of a rigid rotor and harmonic oscillator, with Grimme's free-rotor entropy for soft modes, at 1 mol/L. Each state is the lowest arrangement that was found for it, with no symmetry number or entropy of conformers, so values are for one bond. Changes of conformer and of hydrogen bonds, the moves of protons away from an intermediate's centre or within the reactants' and products' complexes, and a metal's uptake of water are all taken to be fast.", "barriers_and_rates": "The barrier is the largest rise in free energy along the path, from the separate reactants, their complex, or any intermediate that is reached before that rise's top. B3LYP-D4, with estimated thermal terms, judges which minima off the path are so reached. But where such a minimum seemed deep enough to raise the barrier, and its way in lay within about 30 kJ/mol of that top, ωB97M-V at 25 °C settles it for all methods. Every method's barrier is along the path that is lowest by ωB97M-V, which needn't be its own lowest. Rates are Eyring's, with no tunnelling or recrossing. The continuum is that of pure water at 25 °C at every temperature, which is a rough stand-in for a hot or concentrated bath, and its own entropy is counted in the energy. Bringing molecules together costs a gas's entropy here, so a barrier from the separate reactants probably grows too fast with temperature, by roughly 15 kJ/mol in 100 K, and these rates give no reliable activation energy."}, "known_errors": "These calculations missed their check against measurements, in every method. On 31 measured rates of molecules in water, ωB97M-V's barriers are 13 kJ/mol (17%) off on average, which is over a hundredfold in rate. It orders 49 of 53 clearly different pairs of molecules' rates rightly, but its differences are about as far off as the measured ones are large. Against 19 etch rates of Si, Ge and their compounds, each taken as one site's barrier, it's 27 kJ/mol (30%) off, and orders only 16 of 21 clear pairs rightly, so it doesn't predict selectivities. Its 22 activation energies are 30 kJ/mol (51%) too low on average. No molecule tested an oxidation, fluoride's attack on Si, or any bond of Si or Ge but Si–O, and nothing tested HfO₂, ZrO₂, a low-k film or any III–V compound but AlN. For Si–Si and Si–H bonds, ωB97M-V's barriers are 4 kJ/mol (5%) off on average against five etch rates of silicon, in baths with no oxidant. In our own tests, three new searches in place of the one, with an earlier and less thorough way of following them up, moved 102 barriers by 4 kJ/mol (6%) on average, 13 of them by over 10, and by at most 26. Converging and vibrating the structures again in a triple-zeta basis on every atom moved 21 smaller cases' barriers by 1.2 kJ/mol (1.4%) on average, and by at most 4. The forces leave out the grid's response. Adding it, on a finer grid, moved 34 structures' free energies by 0.3 kJ/mol on average (0.4% of a typical barrier), and by at most 3.", "separate_reactants": {"about": "The zero of every level is the cluster alone at 1 mol/L, and the etchant together with its waters at 1 mol/L, each in the continuum. That leaves out the coming together of F⁻ and NH₄⁺ from a dilute bath, whose free energy is −6 kJ/mol by ωB97M-V at 1 mol/L, from three waters round each. The etchant's waters are arranged as in a further search, for forms with fewer hydrogen bonds, whose softer vibrations lower the free energy. ", "cluster": {"centre": "Si2", "centre's_charge": 0.39, "centre's_neighbours": [{"atoms": "Si2–H6", "group": "H, which leaves", "length_ang": 1.487, "bond_order": 0.96, "charge": -0.13}, {"atoms": "Si2–Si1", "group": "SiH₃", "length_ang": 2.348, "bond_order": 1.01, "charge": 0.39, "angle_from_the_leaving_atom": 110}, {"atoms": "Si2–H7", "group": "H", "length_ang": 1.487, "bond_order": 0.96, "charge": -0.13, "angle_from_the_leaving_atom": 109}, {"atoms": "Si2–H8", "group": "H", "length_ang": 1.487, "bond_order": 0.96, "charge": -0.13, "angle_from_the_leaving_atom": 109}], "highest_filled_eV": -10.248, "lowest_empty_eV": 1.155}, "etchant_with_its_waters": {"molecules": "F⁻ + NH₄⁺ + 3 H₂O", "highest_filled_eV": -11.274, "imaginary_modes_counted_as_real_per_cm": ["50i", "33i", "23i", "15i"]}}, "mechanism": "associative: the centre takes a new group, and the bond breaks afterwards", "lowest_path_found": [{"point": "the reactants' complex", "molecules": "Si₂H₆ + F⁻ + NH₄⁺ + 3 H₂O", "free_energy_at_25_C_kJ_per_mol": {"ωB97M-V": 42.4, "PBE0-D3(BJ)": 37.6, "r²SCAN-D4": 40.5, "LC-ωPBE-D3(BJ)": 42.4, "CCSD(T)": 46.0, "ωB97M-V in C-PCM": 43.3}, "energy_without_thermal_terms_by_ωB97M-V_kJ_per_mol": -21.4, "centre": "Si2", "centre's_charge": 0.39, "centre's_neighbours": [{"atoms": "Si2–H3", "group": "H, which leaves", "length_ang": 1.487, "bond_order": 0.96, "charge": -0.13}, {"atoms": "Si2–Si1", "group": "SiH₃", "length_ang": 2.347, "bond_order": 1.01, "charge": 0.39, "angle_from_the_leaving_atom": 110}, {"atoms": "Si2–H12", "group": "H", "length_ang": 1.486, "bond_order": 0.96, "charge": -0.13, "angle_from_the_leaving_atom": 108}, {"atoms": "Si2–H13", "group": "H", "length_ang": 1.485, "bond_order": 0.96, "charge": -0.13, "angle_from_the_leaving_atom": 108}]}, {"point": "saddle 1", "what": "Between the two ends of its descents, Si2–F4 forms.", "unstable_mode_per_cm": "96i", "that_mode_mostly_changes": ["Si2–F4"], "free_energy_at_25_C_kJ_per_mol": {"ωB97M-V": 75.1, "PBE0-D3(BJ)": 74.3, "r²SCAN-D4": 74.7, "LC-ωPBE-D3(BJ)": 80.2, "CCSD(T)": 87.9, "ωB97M-V in C-PCM": 69.2}, "energy_without_thermal_terms_by_ωB97M-V_kJ_per_mol": 4.8, "centre": "Si2", "centre's_charge": 0.47, "centre's_neighbours": [{"atoms": "Si2–H3", "group": "H, which leaves", "length_ang": 1.526, "bond_order": 0.86, "charge": -0.23}, {"atoms": "Si2–Si1", "group": "SiH₃", "length_ang": 2.341, "bond_order": 1.0, "charge": 0.37, "angle_from_the_leaving_atom": 97}, {"atoms": "Si2–F4", "group": "F", "length_ang": 2.261, "bond_order": 0.14, "charge": -0.74, "hydrogen_bonds_accepted": 1, "angle_from_the_leaving_atom": 178}, {"atoms": "Si2–H12", "group": "H", "length_ang": 1.484, "bond_order": 0.94, "charge": -0.15, "angle_from_the_leaving_atom": 100}, {"atoms": "Si2–H13", "group": "H", "length_ang": 1.483, "bond_order": 0.95, "charge": -0.15, "angle_from_the_leaving_atom": 100}]}, {"point": "intermediate 1", "what": "an adduct", "molecules": "Si₂H₆F⁻ + NH₄⁺ + 3 H₂O", "free_energy_at_25_C_kJ_per_mol": {"ωB97M-V": 72.0, "PBE0-D3(BJ)": 72.2, "r²SCAN-D4": 72.2, "LC-ωPBE-D3(BJ)": 78.8, "CCSD(T)": 84.4, "ωB97M-V in C-PCM": 64.6}, "energy_without_thermal_terms_by_ωB97M-V_kJ_per_mol": -0.3, "centre": "Si2", "centre's_charge": 0.54, "centre's_neighbours": [{"atoms": "Si2–H3", "group": "H, which leaves", "length_ang": 1.492, "bond_order": 0.92, "charge": -0.18}, {"atoms": "Si2–Si1", "group": "SiH₃", "length_ang": 2.347, "bond_order": 0.98, "charge": 0.33, "angle_from_the_leaving_atom": 120}, {"atoms": "Si2–F4", "group": "F", "length_ang": 1.966, "bond_order": 0.24, "charge": -0.7, "hydrogen_bonds_accepted": 1, "angle_from_the_leaving_atom": 85}, {"atoms": "Si2–H12", "group": "H", "length_ang": 1.556, "bond_order": 0.81, "charge": -0.28, "angle_from_the_leaving_atom": 95}, {"atoms": "Si2–H13", "group": "H", "length_ang": 1.492, "bond_order": 0.92, "charge": -0.17, "angle_from_the_leaving_atom": 119}]}, {"point": "saddle 2", "what": "Between the two ends of its descents, Si2–H3 breaks and H16 moves from N5 to H3.", "unstable_mode_per_cm": "596i", "that_mode_mostly_changes": ["N5–H16", "H3–H16", "Si2–H3"], "free_energy_at_25_C_kJ_per_mol": {"ωB97M-V": 104.0, "PBE0-D3(BJ)": 95.3, "r²SCAN-D4": 89.8, "LC-ωPBE-D3(BJ)": 110.6, "CCSD(T)": 112.0, "ωB97M-V in C-PCM": 96.1}, "energy_without_thermal_terms_by_ωB97M-V_kJ_per_mol": 51.4, "centre": "Si2", "centre's_charge": 0.77, "centre's_neighbours": [{"atoms": "Si2–H3", "group": "H₂, which leaves", "length_ang": 1.92, "bond_order": 0.26, "charge": -0.23}, {"atoms": "Si2–Si1", "group": "SiH₃", "length_ang": 2.341, "bond_order": 0.97, "charge": 0.37, "angle_from_the_leaving_atom": 76}, {"atoms": "Si2–F4", "group": "F", "length_ang": 1.715, "bond_order": 0.46, "charge": -0.62, "hydrogen_bonds_accepted": 1, "angle_from_the_leaving_atom": 178}, {"atoms": "Si2–H12", "group": "H", "length_ang": 1.48, "bond_order": 0.92, "charge": -0.17, "angle_from_the_leaving_atom": 83}, {"atoms": "Si2–H13", "group": "H", "length_ang": 1.48, "bond_order": 0.92, "charge": -0.17, "angle_from_the_leaving_atom": 83}], "other_changing_bonds": [{"atoms": "H3–H16", "length_ang": 0.953, "bond_order": 0.51}, {"atoms": "N5–H16", "length_ang": 1.438, "bond_order": 0.33}], "other_imaginary_modes_counted_as_real_per_cm": ["25i"]}, {"point": "the products' complex", "molecules": "Si₂H₆OF⁻ + NH₄⁺ + H₂ + 2 H₂O", "free_energy_at_25_C_kJ_per_mol": {"ωB97M-V": -7.7, "PBE0-D3(BJ)": 3.5, "r²SCAN-D4": -6.2, "LC-ωPBE-D3(BJ)": 0.7, "CCSD(T)": 2.3, "ωB97M-V in C-PCM": -18.6}, "energy_without_thermal_terms_by_ωB97M-V_kJ_per_mol": -56.6, "centre": "Si2", "centre's_charge": 0.91, "centre's_neighbours": [{"atoms": "Si2–H3", "group": "H₂, which leaves", "length_ang": 3.651, "bond_order": 0, "charge": 0.01}, {"atoms": "Si2–Si1", "group": "SiH₃", "length_ang": 2.362, "bond_order": 0.94, "charge": 0.29}, {"atoms": "Si2–F4", "group": "F", "length_ang": 1.879, "bond_order": 0.34, "charge": -0.67, "hydrogen_bonds_accepted": 1}, {"atoms": "Si2–O8", "group": "OH", "length_ang": 1.806, "bond_order": 0.52, "charge": -0.92, "hydrogen_bonds_accepted": 1}, {"atoms": "Si2–H12", "group": "H", "length_ang": 1.486, "bond_order": 0.9, "charge": -0.2}, {"atoms": "Si2–H13", "group": "H", "length_ang": 1.489, "bond_order": 0.9, "charge": -0.19}]}], "barrier": {"at_25_C_kJ_per_mol": {"ωB97M-V": 104.0, "PBE0-D3(BJ)": 95.3, "r²SCAN-D4": 89.8, "LC-ωPBE-D3(BJ)": 110.6, "CCSD(T)": 112.0, "ωB97M-V in C-PCM": 96.1}, "range_over_the_methods_kJ_per_mol": 22.2, "that_range_as_percent_of_ωB97M-V's_barrier": 21, "by_ωB97M-V_it_runs": "from the separate reactants to saddle 2", "its_parts_by_ωB97M-V_kJ_per_mol": {"energy_in_a_vacuum": -61.2, "the_continuum": 112.6, "zero_point_energy": 0.7, "thermal_enthalpy": -2.5, "minus_T_times_entropy": 54.4}, "the_same_rise_by_the_structures'_B3LYP-D4_kJ_per_mol": 116.1}, "rates": [{"celsius": 25, "barrier_by_ωB97M-V_kJ_per_mol": 104.0, "log10_of_the_rate_per_second_with_1_mol_per_L_of_etchant_with_its_parts_together": {"ωB97M-V": -5.4, "PBE0-D3(BJ)": -3.9, "r²SCAN-D4": -2.9, "LC-ωPBE-D3(BJ)": -6.6, "CCSD(T)": -6.8, "ωB97M-V in C-PCM": -4.0}}, {"celsius": 80, "barrier_by_ωB97M-V_kJ_per_mol": 113.6, "log10_of_the_rate_per_second_with_1_mol_per_L_of_etchant_with_its_parts_together": {"ωB97M-V": -3.9, "PBE0-D3(BJ)": -2.6, "r²SCAN-D4": -1.8, "LC-ωPBE-D3(BJ)": -4.9, "CCSD(T)": -5.1, "ωB97M-V in C-PCM": -2.8}}], "net_reaction": {"about": "That bond's reaction with the neutral reagent, between separate molecules in the continuum with no explicit water, each at 1 mol/L but for water, which is pure. Against eight measured equilibria, ωB97M-V's net reactions are 28 kJ/mol (109%) too favourable for the four in which HF replaces a borate's OH, and 6 (47%) off on average for the rest. Against the NBS tables (Wagman et al., J. Phys. Chem. Ref. Data 11, Suppl. 2, 1982), ωB97M-V in SMD hydrates a lone HF 14 kJ/mol (43%) too weakly, and a water 4 kJ/mol (16%) too strongly, which by itself makes the side with HF too high.", "smiles": "F + [SiH3][SiH3] >> F[SiH2][SiH3] + [H][H]", "free_energy_at_25_C_kJ_per_mol": {"ωB97M-V": -80.7, "PBE0-D3(BJ)": -71.2, "r²SCAN-D4": -85.2, "LC-ωPBE-D3(BJ)": -75.5, "CCSD(T)": -79.2, "ωB97M-V in C-PCM": -85.2}, "energy_without_thermal_terms_by_ωB97M-V_kJ_per_mol": -77.2}, "starts_in_the_search": 10041, "series": ["Si–H, with H or SiH₃ on the centre, in which what changes is the number of SiH₃ groups on the centre", "Si(SiH₃)–H, with H or OH on the centre, in which what changes is the number of OH groups on the centre", "Si(SiH₃)–H, with H or F on the centre, in which what changes is the number of F groups on the centre", "SiH₂(SiH₃)–H with each etchant"], "structures_ang": {"the separate cluster": ["Si 0.959 0.636 -0.232", "Si -0.959 -0.636 0.233", "H 0.786 1.385 -1.506", "H 1.211 1.614 0.860", "H 2.148 -0.247 -0.360", "H -1.225 -1.594 -0.873", "H -0.777 -1.407 1.492", "H -2.143 0.249 0.387"], "the reactants' complex": ["Si -2.112 -2.125 0.234", "Si -1.361 -0.758 -1.519", "H -2.381 -0.716 -2.601", "F 0.631 1.294 1.804", "N 1.424 2.192 -0.511", "O 2.675 -0.283 -1.201", "O -1.963 1.228 2.049", "O 1.783 -0.971 1.291", "H -1.109 -2.178 1.330", "H -2.331 -3.509 -0.266", "H -3.395 -1.617 0.785", "H -0.097 -1.294 -2.089", "H -1.119 0.630 -1.048", "H 0.637 2.461 -1.110", "H 2.074 2.981 -0.439", "H 1.070 1.906 0.456", "H 1.912 1.367 -0.926", "H 2.182 -0.769 -1.879", "H 2.350 -0.647 -0.338", "H -0.973 1.251 1.935", "H -2.316 1.360 1.158", "H 1.117 -1.673 1.348", "H 1.300 -0.130 1.536"], "saddle 1": ["Si 1.179 -1.018 1.517", "Si -0.149 -2.769 0.713", "H -0.693 -3.227 2.063", "F 0.637 -2.165 -1.319", "N 1.002 2.248 -1.031", "O -0.329 0.016 -2.017", "O -0.742 2.505 1.177", "O -2.226 0.627 -0.142", "H 2.278 -1.583 2.355", "H 0.377 -0.142 2.421", "H 1.814 -0.139 0.502", "H -1.424 -2.429 0.035", "H 0.527 -4.017 0.282", "H 0.447 2.444 -0.163", "H 0.575 1.412 -1.505", "H 0.976 3.061 -1.655", "H 1.975 2.046 -0.782", "H -0.608 -0.049 -2.942", "H 0.076 -0.893 -1.767", "H -0.351 2.112 1.972", "H -1.328 1.797 0.804", "H -2.428 -0.193 0.334", "H -1.588 0.357 -0.851"], "intermediate 1": ["Si -1.522 1.284 -0.927", "Si -2.934 -0.007 0.432", "H -2.617 -1.445 0.670", "F -1.753 0.339 1.966", "N 2.202 0.023 -1.588", "O 0.586 -2.027 -0.566", "O 0.587 -0.707 1.840", "O 2.448 1.121 0.988", "H -0.251 1.783 -0.330", "H -1.140 0.512 -2.148", "H -2.259 2.485 -1.423", "H -3.887 -0.280 -0.767", "H -3.975 0.656 1.270", "H 2.399 0.525 -0.688", "H 3.076 -0.333 -1.990", "H 1.558 -0.775 -1.366", "H 1.759 0.659 -2.258", "H -0.331 -2.107 -0.868", "H 0.528 -1.623 0.336", "H -0.325 -0.303 1.942", "H 0.744 -1.223 2.645", "H 3.293 0.962 1.434", "H 1.814 0.480 1.396"], "saddle 2": ["Si -3.097 -1.659 0.380", "Si -1.220 -0.338 -0.080", "H -0.478 -1.920 0.716", "F -1.939 1.051 -0.783", "N 1.898 -1.832 0.959", "O 2.733 0.197 -1.151", "O -0.393 3.275 -1.319", "O 1.755 2.410 0.170", "H -4.384 -1.027 -0.027", "H -3.166 -1.939 1.839", "H -2.981 -2.959 -0.335", "H -0.354 -0.716 -1.219", "H -0.536 0.336 1.045", "H 2.307 -2.757 0.810", "H 2.157 -1.515 1.897", "H 0.469 -1.876 0.812", "H 2.292 -1.177 0.267", "H 1.378 2.094 1.005", "H 2.067 -0.034 -1.817", "H -1.038 2.556 -1.161", "H -0.818 4.074 -0.972", "H 0.981 2.760 -0.337", "H 2.366 0.997 -0.701"], "the products' complex": ["Si 0.624 0.094 1.774", "Si -0.804 -1.226 0.433", "H -2.648 0.075 3.303", "F 0.541 -2.531 0.581", "N -0.849 1.837 -1.520", "O 1.712 0.733 -1.992", "O 2.373 -1.843 -1.234", "O -2.062 0.036 0.140", "H 2.012 0.156 1.234", "H 0.741 -0.478 3.149", "H 0.171 1.507 1.943", "H -0.621 -1.342 -1.037", "H -1.716 -2.175 1.128", "H -1.394 1.202 -0.865", "H -1.361 1.949 -2.401", "H 0.092 1.417 -1.714", "H -0.729 2.759 -1.088", "H 1.934 -0.192 -1.718", "H 1.962 0.785 -2.927", "H 3.243 -1.842 -0.808", "H 1.745 -2.151 -0.536", "H -2.453 0.410 0.944", "H -2.512 0.819 3.211"]}, "run_times": ["search by a learned potential (OrbMol-v2) plus a model of solvation, 2 runs (15 to 23 atoms): 397 to 2,009 s each on 16 vCPUs (AMD EPYC).", "convergence of saddles, with the descents to their ends, by B3LYP-D4 in C-PCM water, in PySCF, 2 runs (23 atoms): 405 to 568 s each on 8 vCPUs (AMD EPYC).", "relaxation of the lowest candidates by B3LYP-D4 in C-PCM water, in PySCF, 4 runs (23 atoms): 35 to 373 s each on 8 vCPUs (AMD EPYC, Intel Xeon).", "vibrations by B3LYP-D4 in C-PCM water, in PySCF, 5 runs (23 atoms): 340 to 670 s each on 16 vCPUs (AMD EPYC, Intel Xeon).", "search by a learned potential (OrbMol-v2) plus a model of solvation, 4 runs (2 to 8 atoms): 11 to 25 s each on 4 vCPUs (AMD EPYC).", "relaxation of the lowest candidates by B3LYP-D4 in C-PCM water, in PySCF, 5 runs (2 to 15 atoms): 12 to 152 s each on 4 vCPUs (AMD EPYC).", "vibrations by B3LYP-D4 in C-PCM water, in PySCF, 5 runs (2 to 15 atoms): 4 to 250 s each on 4 vCPUs (AMD EPYC).", "def2-TZVPD single points in PySCF, in four functionals in SMD water, and in ωB97M-V also in C-PCM and a vacuum, 10 runs (2 to 23 atoms): 5 to 485 s each on 4 vCPUs (AMD EPYC, Intel Xeon)."]}